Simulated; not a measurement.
{"material": "rock-salt CaO with 2 Mg for Ca in 16 formula units, with its cations in a quasi-random order, stress-free", "wanted": "its energy against competing phases", "series": ["rock-salt CaO with 2 M for Ca in 16 formula units, with its cations in a quasi-random order, stress-free: M changes", "rock-salt CaO with n times 1 Mg for Ca, with its cations in a quasi-random order, stress-free: the share changes", "rock-salt MO with 2 Mg for M in 16 formula units, with its cations in a quasi-random order, stress-free: M changes"], "method": "Plane-wave PAW DFT in VASP 6.6.1 (a patched build, r10), at 0 K and without spin, in a neutral periodic cell, Ca₁₄Mg₂O₁₆. It has a cutoff of 600 eV, mostly the GW potentials, a correction for Pulay stress, and 16 k-points, moved a quarter of a step off Γ. Its cations' order is the one in that cell whose pair correlations are nearest to a random alloy's. The learned potential PET-MAD searched for distortions from 34 shaken starts, and PBEsol relaxed its lowest minimum. Each functional relaxed the atoms and the lattice itself, and went on downhill wherever a vibration at Γ was unstable, alone or with a strain, whose stiffness was taken from the learned potential. So only distortions with this cell's period were tried. Each other phase has its own search and relaxations, in a cell and on a k-mesh of its own. HSE06's energies are for the r²SCAN+rVV10 structures, as PBEsol's on a fine k-mesh plus the hybrid's change from it on a coarse one.", "definitions": "A formula unit is that of the undoped host, CaO, with its share of any added or missing atoms. Energies have no zero-point or thermal part, and no surfaces. A cell's framework is the bonds of the cations on Ca's sites, up to 1.3 times each one's mean length. The cell counts as its phase while it keeps most of the ideal framework's bonds, gains few others, and keeps roughly its shape, so it may be tilted, distorted, or rebuilt around a dopant. Coordinations are Hoppe's effective ones. Other compounds of these elements, which weren't tried, may lie lower.", "known_errors": ["Against measurements, where the first method is judged by marks that were set beforehand.", "Whether (Be,Mg)O films grow as rock salt or as wurtzite, in r²SCAN+rVV10, PBEsol, the LDA and HSE06: it's right in 2, 2, 2 and 2 of 2 (mark 100%). That passes.", "No energy of splitting has a check against measurements.", "In four cases, finer k-meshes moved these energies by up to 1.5 meV per formula unit (6% of that difference), and HSE06's by up to 4 meV (1% of that one).", "A doped cell is one arrangement, and not an average over them. So the arrangement, and the cell's shape, can decide the sign of a change, and of a trend with the share.", "The learned potential slightly favours polar forms. Of the first 135 cells that were searched again from another seed, two ended lower, by 1 and 4 meV per formula unit. "], "a_formula_unit_could_split_into": {"rock-salt CaO": 0.875, "rock-salt MgO": 0.125}, "its energy over the compounds into which it could split, in meV per formula unit": {"r²SCAN+rVV10": 90.0, "PBEsol": 75.4, "LDA": 78.5, "HSE06": 89.6, "methods_agree_on_the_sign": "yes"}, "each_phase_in_r²SCAN+rVV10": {"rock-salt": {"space_group": "Fmmm", "a_b_c_A": [4.714, 4.715, 4.715], "volume_per_formula_unit_A3": 26.21, "mean_bond_A_and_coordination": {"Mg": [2.26, 6.0], "Ca": [2.369, 6.0]}, "framework's_bonds": {"ideal": 96, "lost": 0, "new": 0}, "largest_shift_from_an_ideal_site_A": 0.14, "HSE06_gap_eV": 5.5}, "rock-salt CaO": {"space_group": "Fm-3m", "a_b_c_A": [4.777, 4.777, 4.777], "volume_per_formula_unit_A3": 27.25, "mean_bond_A_and_coordination": {"Ca": [2.388, 6.0]}, "framework's_bonds": {"ideal": 48, "lost": 0, "new": 0}, "largest_shift_from_an_ideal_site_A": 0.0, "HSE06_gap_eV": 5.34}, "rock-salt MgO": {"space_group": "Fm-3m", "a_b_c_A": [4.187, 4.187, 4.187], "volume_per_formula_unit_A3": 18.35, "mean_bond_A_and_coordination": {"Mg": [2.093, 6.0]}, "framework's_bonds": {"ideal": 48, "lost": 0, "new": 0}, "largest_shift_from_an_ideal_site_A": 0.0, "HSE06_gap_eV": 6.66}}, "run_times": ["a search with the learned potential PET-MAD, 3 runs (16 to 32 atoms): 26 to 58 s each on 16 vCPUs (AMD EPYC).", "PBEsol relaxation in VASP, 2 runs (32 atoms): 223 to 255 s each on 32 vCPUs (AMD EPYC, Intel Xeon).", "PBEsol forces on displaced atoms in VASP, 3 runs (32 atoms): 759 to 901 s each on 32 vCPUs (AMD EPYC, Intel Xeon).", "r²SCAN+rVV10 relaxation in VASP (32 atoms): 775 s on 32 vCPUs (AMD EPYC).", "PBEsol permittivity and Born charges by perturbation theory in VASP, 2 runs (32 atoms): 822 to 1,015 s each on 32 vCPUs (AMD EPYC).", "r²SCAN+rVV10 forces on displaced atoms in VASP, 4 runs (32 atoms): 767 to 1,005 s each on 32 vCPUs (AMD EPYC, Intel Xeon).", "r²SCAN+rVV10 relaxation under constant forces in VASP (32 atoms): 995 s on 32 vCPUs (AMD EPYC).", "r²SCAN+rVV10 levels on a fine mesh in VASP (32 atoms): 1,021 s on 32 vCPUs (AMD EPYC).", "PBEsol relaxation under constant forces in VASP (32 atoms): 233 s on 32 vCPUs (AMD EPYC).", "PBEsol levels on a fine mesh in VASP, 2 runs (32 atoms): 179 to 229 s each on 32 vCPUs (Intel Xeon).", "LDA relaxation in VASP (32 atoms): 338 s on 32 vCPUs (AMD EPYC).", "LDA forces on displaced atoms in VASP (32 atoms): 932 s on 32 vCPUs (AMD EPYC).", "LDA permittivity and Born charges by perturbation theory in VASP (32 atoms): 1,091 s on 32 vCPUs (AMD EPYC).", "LDA relaxation under constant forces in VASP (32 atoms): 157 s on 32 vCPUs (Intel Xeon).", "LDA levels on a fine mesh in VASP (32 atoms): 216 s on 32 vCPUs (Intel Xeon).", "HSE06 single point in VASP, 3 runs (16 to 32 atoms): 140 to 1,505 s each on 32 vCPUs (AMD EPYC, Intel Xeon).", "dielectric-dependent hybrid single point in VASP (32 atoms): 1,385 s on 32 vCPUs (AMD EPYC).", "PBEsol relaxation in VASP, 4 runs (16 atoms): 27 to 160 s each on 16 vCPUs (AMD EPYC, Intel Xeon).", "PBEsol forces on displaced atoms in VASP, 2 runs (16 atoms): 86 to 248 s each on 16 vCPUs (AMD EPYC).", "r²SCAN+rVV10 relaxation in VASP, 2 runs (16 atoms): 439 to 951 s each on 16 vCPUs (AMD EPYC).", "PBEsol permittivity and Born charges by perturbation theory in VASP, 2 runs (16 atoms): 111 to 528 s each on 16 vCPUs (AMD EPYC, Intel Xeon).", "r²SCAN+rVV10 forces on displaced atoms in VASP, 2 runs (16 atoms): 383 to 694 s each on 16 vCPUs (AMD EPYC).", "LDA relaxation in VASP, 2 runs (16 atoms): 36 to 184 s each on 16 vCPUs (AMD EPYC, Intel Xeon).", "LDA forces on displaced atoms in VASP, 2 runs (16 atoms): 42 to 131 s each on 16 vCPUs (AMD EPYC).", "PBEsol levels on a fine mesh in VASP, 2 runs (16 atoms): 38 to 185 s each on 16 vCPUs (AMD EPYC, Intel Xeon)."]}